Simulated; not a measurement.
{"formula": "Pd2Cu2Ag2Au", "space_group": "C2/m", "property": "Mössbauer parameters", "of": {"nucleus": "197Au"}, "method": {"name": "r²SCAN", "program": "dft", "known_error": "Those of linear gold(I) were 11 to 38% too small, and those of square-planar gold(III) up to 1.9 mm/s off, most of all where the measured one is near zero."}, "notes": ["Spin–orbit coupling is left out, which can move the gradients at and beside Au. In our tests it moved some heavy elements' by next to nothing, and Bi's in Bi₂Se₃ by over half."], "values": {"sites": {"Au": {"isomer_shift_mm_per_s": null, "quadrupole_splitting_mm_per_s": -0.93, "Vzz_1e21_V_per_m2": -8.75, "asymmetry": 0.13, "Vzz_axis": "towards a neighbouring Pd"}}}, "structure": {"cell": {"a": 8.619, "b": 3.964, "c": 6.255, "beta": 100.22}, "sites": [["Pd", "4i", 0.1441, 0, 0.4284], ["Cu", "4i", 0.2866, 0, 0.8504], ["Ag", "4i", 0.4221, 0, 0.2775], ["Au", "2a", 0, 0, 0]], "relaxed_in": "r²SCAN", "starting_structure": "a calculated one from the Alexandria database"}, "ground_state": {"method": "r²SCAN", "program": "dft", "energy_above_hull_meV_per_atom": 70, "magnetic_order": "none"}, "notes_on_the_results": {"notes": ["The parameters are for atoms at rest. Velocities are for the γ ray of 77.3 keV. The splitting has the sign of eQVzz, for the ground level's tabulated quadrupole moment Q of +547 mb (Stone, IAEA, INDC(NDS)-0833, 2021).", "At Au the isomer shift comes out as +1.81 mm/s.", "By Löwdin's projections in the DFT code, Au's d orbitals hold 9.77 electrons, and dxy + dx²−y² − (dxz + dyz)/2 − dz² is +0.01, with z along the axis of Vzz. These counts move charge from anions to cations, so they compare only between sites with like neighbours, and to about 0.03 electron. A positive imbalance makes Vzz more positive, but uneven p orbitals, which aren't counted, often outweigh it.", "The isomer shift is against a source in Pt, from the density at the nucleus by a straight line that is fitted to the measured shifts of 12 sites. It misses those by nearly a fifth of their range, so the shift isn't given as a value."]}, "run_times": {"this_property": ["r²SCAN single point with electric field gradients (7 atoms, 4,032 k-points): 30 s on 16 vCPUs (Intel Xeon).", "r²SCAN single point with electric field gradients on a coarser k-mesh as a check (7 atoms, 1,920 k-points): 2.4 min on 4 vCPUs (Intel Xeon).", "r²SCAN single point (7 atoms, 864 k-points): 21 s on 16 vCPUs (Intel Xeon).", "Together these used 23 vCPU-minutes."]}}